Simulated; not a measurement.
{"formula": "YbAu2", "space_group": "I4/mmm", "property": "magnetic ground state among collinear orders", "method": {"name": "r²SCAN", "program": "dft", "known_error": "On compounds of Ce, Yb and the actinides in our tests, it told rightly whether a magnet has a net moment or is an antiferromagnet in 29 of 41, and gave moments to 30 of 43 that have no magnetic order."}, "notes": ["The moments are spins alone, and a site's is that within a sphere whose radius is about 0.4 of its atom's shortest bond.", "The values with spin–orbit coupling rest on a further run, with no atom moved and the spins started along c. All the others leave it out.", "r²SCAN binds trivalent Yb too weakly, by about 0.6 eV for each Yb atom beyond its usual error, and divalent YbCl₂ by 0.4, in our tests against measurement. It also puts Yb's filled 4f levels too high, which narrows the gap of a compound of divalent Yb or closes it."], "caution": "Some of these results are doubtful; see the notes after them.", "values": {"magnetic_order": "antiferromagnetic", "kind_of_order_is_decided_in_this_method": true, "net_moment_μB_per_formula_unit": 0.0, "site_moments_μB": {"Yb": [0.34, -0.34]}, "with_spin_orbit": {"sizes_of_spin_moments_μB": {"Yb": 0.24}}, "without_it_on_the_same_k_points": {"sizes_of_spin_moments_μB": {"Yb": 0.35}}, "list_of_orders": [{"order": "the ground state's order (spins opposed in half of the Yb–Yb pairs at 3.72 Å, half at 5.23 Å and all at 5.26 Å)", "energy_meV_per_magnetic_atom": -12.5}, {"order": "spins opposed in all of the Yb–Yb pairs at 3.72 Å, half at 5.23 Å and none at 5.26 Å", "energy_meV_per_magnetic_atom": -3.6}, {"order": "spins opposed in none of the Yb–Yb pairs at 3.72 Å, all at 5.23 Å and none at 5.26 Å", "energy_meV_per_magnetic_atom": -1.2}, {"order": "parallel spins", "energy_meV_per_magnetic_atom": 0}]}, "structure": {"cell": {"a": 3.718, "c": 9.036}, "sites": [["Yb", "2a", 0, 0, 0], ["Au", "4e", 0, 0, 0.3342]], "relaxed_in": "r²SCAN", "starting_structure": "a measured one from the Crystallography Open Database"}, "ground_state": {"method": "r²SCAN", "program": "dft", "energy_above_hull_meV_per_atom": 0}, "notes_on_the_results": {"notes": ["By their coarse meshes of k-points, the list's energies can be several meV off.", "Its volume ends 7% larger than in the measured structure from which it began, which is beyond the usual error.", "Spins are opposed in half of the Yb–Yb pairs at 3.72 Å and in half at 5.23 Å. The spins form alternating (101) layers, 3.4 Å apart. DFT often gives a metal weak moments that the real one lacks, so this one's may not be real.", "This is the lowest state found from five collinear starts. The list's distances and energies, per Yb, are from rougher runs with fewer k-points, on the structure relaxed from parallel spins. With the full k-points, and relaxed only where that promised a gain, this state lies 12.0 meV per Yb below parallel spins. Relaxing this order promised next to no gain, so its structure is the one to which the parallel start relaxed. The list leaves out the state without moments, which lies at +4.2.", "Spin–orbit coupling takes the ground state's density of states at the Fermi level from 1.49 to 1.94 per eV per atom. So large a change may come from a sharp peak, and is then unreliable."]}}